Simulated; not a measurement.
{"formula": "Hf6AuSb2", "space_group": "P-62m", "property": "Mössbauer parameters", "of": {"nucleus": "121Sb"}, "method": {"name": "r²SCAN", "program": "dft", "known_error": "In our tests its isomer shifts missed 16 measured ones by 0.5 mm/s on average, and its quadrupole couplings missed 83 measured ones of various elements, three of them Sb's, by 10% in the median."}, "notes": ["The parameters are for atoms at rest. Velocities are for the γ ray of 37.13 keV. The coupling is eQVzz, for the ground level's tabulated quadrupole moment Q of −543 mb (Stone, IAEA, INDC(NDS)-0833, 2021).", "The isomer shift is against InSb, from the density at the nucleus by a straight line that is fitted to the measured shifts of 16 sites. In our tests that line put InSb itself at +0.47 mm/s, and not at zero. How well it ranks similar crystals hasn't been tested.", "Spin–orbit coupling is left out, which can move the gradients at and beside Hf, Au and Sb. In our tests it moved some heavy elements' by next to nothing, and Bi's in Bi₂Se₃ by over half."], "values": {"sites": {"Sb": {"isomer_shift_mm_per_s": 2.46, "quadrupole_coupling_mm_per_s": -0.53, "Vzz_1e21_V_per_m2": 1.22, "asymmetry": 0, "Vzz_axis": "along c"}}}, "structure": {"cell": {"a": 7.72, "c": 3.736}, "sites": [["Hf", "3f", 0.4042, 0, 0], ["Hf", "3g", 0.7459, 0, 0.5], ["Au", "1a", 0, 0, 0], ["Sb", "2d", "1/3", "2/3", 0.5]], "relaxed_in": "r²SCAN", "starting_structure": "a calculated one from the Alexandria database"}, "ground_state": {"method": "r²SCAN", "program": "dft", "energy_above_hull_meV_per_atom": 0, "magnetic_order": "none"}, "notes_on_the_results": {"notes": ["By Löwdin's projections, Sb's valence shell holds 1.42 s and 3.68 p electrons, of which the p orbital along the axis of Vzz holds 1.21 electrons, and the two across it 1.24 each on average. These counts move charge from anions to cations, so they compare only between sites with like neighbours, and to about 0.03 electron. In our tests an imbalance of under 0.2 electron followed the gradient poorly. In a few test crystals an s electron was worth about −19 mm/s of shift, and a p electron +1."]}, "run_times": {"this_property": ["r²SCAN single point with electric field gradients (9 atoms, 2,662 k-points): 35 s on 16 vCPUs (AMD EPYC).", "r²SCAN single point with electric field gradients (9 atoms, 1,377 k-points): 73 s on 4 vCPUs (AMD EPYC).", "r²SCAN single point (9 atoms, 637 k-points): 51 s on 4 vCPUs (AMD EPYC).", "Together these used 18 vCPU-minutes."]}}